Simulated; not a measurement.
{"formula": "Ta3W2Cr", "space_group": "Cmmm", "property": "magnetic moments under pressure", "method": {"name": "r²SCAN, from cells of slightly less and more volume with the shape and atoms relaxed, at 0 K", "program": "dft", "known_error": "In our tests of r²SCAN on three strongly magnetic metals, the net moment's fall with pressure was within 12% of the measured one in two of them, but three times too small in YFe₂, and in 29 crystals whose d ln m/d ln V was 1 or more, another meta-GGA found no magnetic order in half, and typically differed by a factor of two in the rest."}, "notes": ["The values leave out spin–orbit coupling.", "The remaining notes are on the crystal's structure and ground state.", "r²SCAN puts the magnetic metals Cr, Fe and Co too low in energy beside many of their compounds, so one that has been made can seem unstable, most of all where that element is among its competing phases.", "r²SCAN can give a metal moments that are too large, or that the real one lacks, and can choose the wrong order."], "values": {"log_moment_slope_with_log_volume": 7.4, "hydrostatic_bulk_modulus_GPa": 212}, "structure": {"cell": {"a": 4.516, "b": 13.576, "c": 6.377}, "sites": [["Ta", "4k", 0, 0, 0.2523], ["Ta", "8n", 0, 0.332, 0.2539], ["W", "2b", 0.5, 0, 0], ["W", "2c", 0.5, 0, 0.5], ["W", "4i", 0, 0.1669, 0], ["Cr", "4j", 0, 0.1699, 0.5]], "relaxed_in": "r²SCAN", "starting_structure": "a calculated one from the Alexandria database"}, "ground_state": {"method": "r²SCAN", "program": "dft", "energy_above_hull_meV_per_atom": 62, "magnetic_order": "antiferromagnetic"}, "notes_on_the_results": {"notes": ["With 2% less and more volume (steps of 0.02 in ln V), and the shape and atoms relaxed, in the same magnetic order, the pressure changes by +4.44 and −4.05 GPa, which is a bulk modulus of 212 GPa. Each 1% of volume changes a by 0.26%, b by 0.39% and c by 0.35%.", "The integral of the spin density's size, which is 0.37 μB per atom, changes by −15.34% when squeezed and by +14.26% when stretched, so d ln m/d ln V is 7.40."]}, "run_times": {"this_property": ["r²SCAN relaxation in a fixed cell, 8 runs (24 atoms, 240 k-points, spin-polarised): from 78 s (3 steps) to 2.8 min (4 steps) on 16 vCPUs (Intel Xeon), summing to 16 min."]}}